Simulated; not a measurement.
{"formula": "Ca3RhN3", "space_group": "P6_3/m", "property": "plasma frequency and Fermi velocity", "method": {"name": "r²SCAN", "program": "The DFT code and BoltzTraP2 26.3.1", "known_error": "In our tests on 28 metals, its plasma frequencies missed the measured ones by 13% in the median and were mostly too high, most of all in the magnets Fe and FeSn, at 1.7 and 2.6 times the measured."}, "notes": ["BoltzTraP2 interpolated the bands from 290 irreducible k-points. The sums over the Fermi surface are at 300 K, without spin–orbit coupling. The plasma frequency is Drude's, unscreened. All electrons are taken to have one mean free path λ, which isn't calculated. Correlations that make electrons heavier are left out."], "caution": "The crystal's structure or ground state is in some doubt; see the notes after the results.", "values": {"plasma_frequency_eV": 1.2, "rms_fermi_velocity_1e5_m_per_s": 1.24, "resistivity_times_mean_free_path_1e-16_ohm_m2": 45.7, "lowest_plasma_frequency_eV": 0.85, "highest_plasma_frequency_eV": 1.7, "resistivity_times_mean_free_path_along_best_axis_1e-16_ohm_m2": 23.0, "resistivity_times_mean_free_path_along_worst_axis_1e-16_ohm_m2": 90.6}, "structure": {"cell": {"a": 7.286, "c": 4.945}, "sites": [["Ca", "6h", 0.3617, 0.0962, 0.25], ["Rh", "2c", "1/3", "2/3", 0.25], ["N", "6h", 0.1006, 0.7153, 0.25]], "relaxed_in": "r²SCAN", "starting_structure": "a calculated one from the Materials Project"}, "ground_state": {"method": "r²SCAN", "program": "dft", "energy_above_hull_meV_per_atom": 53, "magnetic_order": "none"}, "notes_on_the_results": {"notes": ["The plasma frequency is 0.85 eV in the ab plane and 1.70 along c, with a root mean square of 1.20. On their own k-mesh, these sums have 0.58 states per eV and atom at the Fermi level.", "The resistivity times λ is 90.6 × 10⁻¹⁶ Ω m² in the ab plane and 23.0 along c, with a harmonic mean of 45.7.", "The remaining notes are on the crystal's structure and ground state.", "Another structure of this formula, one from OQMD in space group Cmcm, lies 42 meV per atom below the crystal."]}, "run_times": {"this_property": ["r²SCAN single point with band energies, 5 runs (14 atoms, 288 k-points): from 9 s (bands at 290 k-points) to 29 s (bands at 320 k-points) on 16 vCPUs, summing to 73 s.", "BoltzTraP2, band interpolation and Boltzmann transport, 3 runs (14 atoms, 6 bands): from 3 s (54 irreducible k-points) to 4 s (290 irreducible k-points) on 4 vCPUs (AMD EPYC), summing to 10 s.", "Together these used 20 vCPU-minutes."]}}